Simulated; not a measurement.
{"series": "The ions of V(O)Hₙ, in the gas", "what_changes": "the number of H ligands, n", "about": "These values are gathered from the members' own records, and the series may have further members that aren't given here. A pair of members is compared in the methods that have both. The methods disagree on it if two put it in opposite orders, each by more than any stated margin, and it's otherwise too close to tell if one is within that margin. Signs are counted likewise. A percentage is null where the mean size is within the margin. Agreement between methods doesn't show that they're right.", "quantities": [{"quantity": "the vertical ionisation energy, in eV", "methods_and_checks": ["Single points in PySCF, in a triple-zeta basis with diffuse functions (quadruple zeta for CCSD(T)), on ωB97X-D3(BJ) structures, with a shared spin–orbit shift and, unless the value is vertical, zero-point energy. A member may never have been made. The check that follows covers only the members that are marked as within it. On 24 measured vertical ionisation energies of transition metals' compounds (d⁰ and d¹⁰ halides and oxides, metallocenes and two carbonyls), ωB97M-V is off by a mean of 0.22 eV (2.3%), which passes the limit of 5% that was set beforehand, as do its trends."], "members": [{"member": "VO", "note": "In the reference determinant of B2GP-PLYP-D3(BJ), VO⁺ at the neutral's structure is a mixture of spins (⟨S²⟩ is 2.20, against 2.00 for a pure triplet), which makes B2GP-PLYP-D3(BJ) less sure.", "ωB97M-V": 7.25, "PBE0-D3(BJ)": 7.5, "r²SCAN-D4": 7.61, "B2GP-PLYP-D3(BJ)": 7.26, "CCSD(T)": 7.27}, {"member": "V(O)H", "note": "In the reference determinant of B2GP-PLYP-D3(BJ), V(O)H⁺ at the neutral's structure is a mixture of spins (⟨S²⟩ is 1.24, against 0.75 for a pure doublet), which makes B2GP-PLYP-D3(BJ) less sure.", "ωB97M-V": 8.63, "PBE0-D3(BJ)": 8.65, "r²SCAN-D4": 8.45, "B2GP-PLYP-D3(BJ)": 8.99, "CCSD(T)": 8.39}, {"member": "V(O)H2", "note": "ωB97M-V is 0.40 eV from CCSD(T) for this value, so the main value is unsure.", "ωB97M-V": 9.52, "PBE0-D3(BJ)": 9.54, "r²SCAN-D4": 9.33, "B2GP-PLYP-D3(BJ)": 8.97, "CCSD(T)": 9.12}, {"member": "V(O)H3", "note": "In the reference determinant of CCSD(T), V(O)H3⁺ at the neutral's structure is a mixture of spins (⟨S²⟩ is 0.98, against 0.75 for a pure doublet), which makes CCSD(T) and B2GP-PLYP-D3(BJ) less sure.", "ωB97M-V": 12.0, "PBE0-D3(BJ)": 11.78, "r²SCAN-D4": 11.71, "B2GP-PLYP-D3(BJ)": 12.08, "CCSD(T)": 11.75}], "agreement": {"margin": 0.05, "all methods": {"on_each_member's_sign": {"agree": 4, "disagree": 0}, "on_each_pair's_order": {"agree": 5, "disagree": 0, "too_close_to_tell": 1}}, "PBE0-D3(BJ) against ωB97M-V": {"on_each_member's_sign": {"agree": 4, "disagree": 0}, "on_each_pair's_order": {"agree": 6, "disagree": 0}, "mean_difference": 0.0175, "mean_absolute_difference_as_percent_of_the_mean_size": 1.4, "mean_absolute_difference_in_changes_between_members_as_percent_of_their_mean_size": 9.3}, "r²SCAN-D4 against ωB97M-V": {"on_each_member's_sign": {"agree": 4, "disagree": 0}, "on_each_pair's_order": {"agree": 6, "disagree": 0}, "mean_difference": -0.075, "mean_absolute_difference_as_percent_of_the_mean_size": 2.7, "mean_absolute_difference_in_changes_between_members_as_percent_of_their_mean_size": 12.9}, "B2GP-PLYP-D3(BJ) against ωB97M-V": {"on_each_member's_sign": {"agree": 4, "disagree": 0}, "on_each_pair's_order": {"agree": 5, "disagree": 0, "too_close_to_tell": 1}, "mean_difference": -0.025, "mean_absolute_difference_as_percent_of_the_mean_size": 2.7, "mean_absolute_difference_in_changes_between_members_as_percent_of_their_mean_size": 18.5}, "CCSD(T) against ωB97M-V": {"on_each_member's_sign": {"agree": 4, "disagree": 0}, "on_each_pair's_order": {"agree": 6, "disagree": 0}, "mean_difference": -0.218, "mean_absolute_difference_as_percent_of_the_mean_size": 2.4, "mean_absolute_difference_in_changes_between_members_as_percent_of_their_mean_size": 8.4}}}, {"quantity": "the adiabatic ionisation energy, in eV", "methods_and_checks": ["Single points in PySCF, in a triple-zeta basis with diffuse functions (quadruple zeta for CCSD(T)), on ωB97X-D3(BJ) structures, with a shared spin–orbit shift and, unless the value is vertical, zero-point energy. A member may never have been made. Each ion has the lowest form that any start reached. Other isomers weren't searched for, and may lie lower. The check that follows covers only the members that are marked as within it. On 23 measured adiabatic ionisation energies of transition metals' compounds (small oxides, carbonyls, Cp compounds and three monofluorides), ωB97M-V is off by a mean of 0.22 eV (2.9%), which passes the limit of 5% that was set beforehand, as do its trends."], "members": [{"member": "VO", "note": "It's within the check.", "ωB97M-V": 7.2, "PBE0-D3(BJ)": 7.46, "r²SCAN-D4": 7.6, "B2GP-PLYP-D3(BJ)": 7.22, "CCSD(T)": 7.28}, {"member": "V(O)H", "ωB97M-V": 8.24, "PBE0-D3(BJ)": 8.26, "r²SCAN-D4": 8.09, "B2GP-PLYP-D3(BJ)": 7.91, "CCSD(T)": 8.03}, {"member": "V(O)H2", "note": "V(O)H2⁺ has 1 new H–H contact at a bonding distance (0.77 Å). So this value isn't comparable with an intact ion's.", "ωB97M-V": 7.34, "PBE0-D3(BJ)": 7.34, "r²SCAN-D4": 7.68, "B2GP-PLYP-D3(BJ)": 7.35, "CCSD(T)": 7.45}, {"member": "V(O)H3", "note": "V(O)H3⁺ has 1 stretched or broken V–H bond (2.60 Å), 1 new O–H contact at a bonding distance (0.96 Å) and 1 new H–H contact at a bonding distance (0.77 Å). So this value isn't comparable with an intact ion's. ωB97M-V is 0.76 eV from CCSD(T) for this value, so the main value is unsure. CCSD(T) is unsure, since its triples move it by 1.20 eV for this value. Its own record has more doubts.", "ωB97M-V": 7.06, "PBE0-D3(BJ)": 7.06, "r²SCAN-D4": 7.82, "B2GP-PLYP-D3(BJ)": 7.94, "CCSD(T)": 7.82}], "agreement": {"margin": 0.05, "all methods": {"on_each_member's_sign": {"agree": 4, "disagree": 0}, "on_each_pair's_order": {"agree": 2, "disagree": 3, "too_close_to_tell": 1}}, "PBE0-D3(BJ) against ωB97M-V": {"on_each_member's_sign": {"agree": 4, "disagree": 0}, "on_each_pair's_order": {"agree": 5, "disagree": 1}, "mean_difference": 0.07, "mean_absolute_difference_as_percent_of_the_mean_size": 0.9, "mean_absolute_difference_in_changes_between_members_as_percent_of_their_mean_size": 21.7}, "r²SCAN-D4 against ωB97M-V": {"on_each_member's_sign": {"agree": 4, "disagree": 0}, "on_each_pair's_order": {"agree": 4, "disagree": 2}, "mean_difference": 0.337, "mean_absolute_difference_as_percent_of_the_mean_size": 5.5, "mean_absolute_difference_in_changes_between_members_as_percent_of_their_mean_size": 75.8}, "B2GP-PLYP-D3(BJ) against ωB97M-V": {"on_each_member's_sign": {"agree": 4, "disagree": 0}, "on_each_pair's_order": {"agree": 3, "disagree": 2, "too_close_to_tell": 1}, "mean_difference": 0.145, "mean_absolute_difference_as_percent_of_the_mean_size": 4.2, "mean_absolute_difference_in_changes_between_members_as_percent_of_their_mean_size": 98.9}, "CCSD(T) against ωB97M-V": {"on_each_member's_sign": {"agree": 4, "disagree": 0}, "on_each_pair's_order": {"agree": 4, "disagree": 2}, "mean_difference": 0.185, "mean_absolute_difference_as_percent_of_the_mean_size": 3.9, "mean_absolute_difference_in_changes_between_members_as_percent_of_their_mean_size": 79.9}}}, {"quantity": "the adiabatic electron affinity, in eV", "methods_and_checks": ["Single points in PySCF, in a triple-zeta basis with diffuse functions (quadruple zeta for CCSD(T)), on ωB97X-D3(BJ) structures, with a shared spin–orbit shift and, unless the value is vertical, zero-point energy. A member may never have been made. Each ion has the lowest form that any start reached. Other isomers weren't searched for, and may lie lower. The check that follows covers only the members that are marked as within it. On 36 measured adiabatic electron affinities of transition metals' compounds (mostly oxides and carbonyls, with only two halides), ωB97M-V is off by a mean of 0.20 eV (9.8%), which passes the limit of 12% that was set beforehand, as do its trends."], "members": [{"member": "VO", "note": "It's within the check. In the reference determinant of CCSD(T), VO⁻ is a mixture of spins (⟨S²⟩ is 2.18, against 2.00 for a pure triplet), which makes CCSD(T) and B2GP-PLYP-D3(BJ) less sure.", "ωB97M-V": 1.14, "PBE0-D3(BJ)": 0.93, "r²SCAN-D4": 0.85, "B2GP-PLYP-D3(BJ)": 0.96, "CCSD(T)": 1.2}, {"member": "V(O)H", "ωB97M-V": 1.21, "PBE0-D3(BJ)": 1.31, "r²SCAN-D4": 1.35, "B2GP-PLYP-D3(BJ)": 1.15, "CCSD(T)": 1.24}, {"member": "V(O)H2", "ωB97M-V": 2.05, "PBE0-D3(BJ)": 2.0, "r²SCAN-D4": 1.8, "B2GP-PLYP-D3(BJ)": 1.73, "CCSD(T)": 1.88}, {"member": "V(O)H3", "ωB97M-V": 2.45, "PBE0-D3(BJ)": 2.38, "r²SCAN-D4": 2.14, "B2GP-PLYP-D3(BJ)": 1.95, "CCSD(T)": 2.21}], "agreement": {"margin": 0.05, "all methods": {"on_each_member's_sign": {"agree": 4, "disagree": 0}, "on_each_pair's_order": {"agree": 5, "disagree": 0, "too_close_to_tell": 1}}, "PBE0-D3(BJ) against ωB97M-V": {"on_each_member's_sign": {"agree": 4, "disagree": 0}, "on_each_pair's_order": {"agree": 6, "disagree": 0}, "mean_difference": -0.0575, "mean_absolute_difference_as_percent_of_the_mean_size": 6.3, "mean_absolute_difference_in_changes_between_members_as_percent_of_their_mean_size": 19.9}, "r²SCAN-D4 against ωB97M-V": {"on_each_member's_sign": {"agree": 4, "disagree": 0}, "on_each_pair's_order": {"agree": 6, "disagree": 0}, "mean_difference": -0.177, "mean_absolute_difference_as_percent_of_the_mean_size": 14.5, "mean_absolute_difference_in_changes_between_members_as_percent_of_their_mean_size": 29.1}, "B2GP-PLYP-D3(BJ) against ωB97M-V": {"on_each_member's_sign": {"agree": 4, "disagree": 0}, "on_each_pair's_order": {"agree": 6, "disagree": 0}, "mean_difference": -0.265, "mean_absolute_difference_as_percent_of_the_mean_size": 15.5, "mean_absolute_difference_in_changes_between_members_as_percent_of_their_mean_size": 30.6}, "CCSD(T) against ωB97M-V": {"on_each_member's_sign": {"agree": 4, "disagree": 0}, "on_each_pair's_order": {"agree": 5, "disagree": 0, "too_close_to_tell": 1}, "mean_difference": -0.08, "mean_absolute_difference_as_percent_of_the_mean_size": 7.3, "mean_absolute_difference_in_changes_between_members_as_percent_of_their_mean_size": 23.1}}}, {"quantity": "the peak of the total cross section for ionisation by electrons, in Å²", "methods_and_checks": ["The binary-encounter-Bethe (BEB) model, on PySCF's Hartree–Fock orbitals with its threshold moved to DFT's ionisation energy, or on G₀W₀'s levels from ωB97X-D3(BJ). Both have core potentials beyond Ne. On 1 measured peak cross section of a transition metal's compound, BEB on Hartree–Fock's levels is off by 0.30 Å² (2.0%), but that is too few to judge."], "members": [{"member": "VO", "BEB on Hartree–Fock's levels": 5.26, "BEB on G₀W₀'s levels": 6.26}, {"member": "V(O)H", "BEB on Hartree–Fock's levels": 5.65, "BEB on G₀W₀'s levels": 6.41}, {"member": "V(O)H2", "BEB on Hartree–Fock's levels": 5.82, "BEB on G₀W₀'s levels": 6.36}, {"member": "V(O)H3", "BEB on Hartree–Fock's levels": 5.98, "BEB on G₀W₀'s levels": 6.43}], "agreement": {"BEB on G₀W₀'s levels against BEB on Hartree–Fock's levels": {"on_each_member's_sign": {"agree": 4, "disagree": 0}, "on_each_pair's_order": {"agree": 5, "disagree": 1}, "mean_difference": 0.687, "mean_absolute_difference_as_percent_of_the_mean_size": 12.1, "mean_absolute_difference_in_changes_between_members_as_percent_of_their_mean_size": 80.3}}}, {"quantity": "the mean static electronic polarisability, in Å³", "methods_and_checks": ["ωB97M-V without its VV10 term, in PySCF, with all electrons in x2c-TZVPPall and diffuse functions. The polarisability is the electronic part alone, from the dipole in small static fields. The check that follows covers only the members that are marked as within it. On 16 measured polarisabilities (of hydrides, halides, three metallocenes and OsO4), ωB97M-V is off by a mean of 0.31 Å³ (3.6%), which passes the limit of 6% that was set beforehand, as do its trends."], "members": [{"member": "VO", "ωB97M-V": 13.0}, {"member": "V(O)H", "ωB97M-V": 6.14}, {"member": "V(O)H2", "ωB97M-V": 6.19}, {"member": "V(O)H3", "ωB97M-V": 6.48}]}]}